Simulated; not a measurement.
{"formula": "Tl2FeCl4", "space_group": "P2_1", "property": "magnetic ordering temperature, exchange couplings and magnons", "method": {"name": "r²SCAN+U+rVV10 (U = 2.5 eV on Fe) fit to collinear orders' energies, with a classical Monte Carlo", "program": "The DFT code and UppASD 6.0.2", "known_error": "On oxides and fluorides with a U it was mostly too low, and came within a quarter of the measured ordering temperature for 7 of 9 in our first test but only 1 of 11 in a second, where it gave 0.1 to 2 times the measured one, and it was far too high for a ferromagnetic iodide."}, "notes": ["These values belong to the calculated collinear order, which may well not be the real one, and another order would have others.", "The couplings are from the energies of collinear orders, with the relaxed crystal held. 21 runs were made, in cells of up to 28 atoms. The k-meshes have 12 to 24 points.", "The model leaves out anisotropy, which can hold a collinear order against a small gain.", "The Curie–Weiss temperature is much rougher than an ordering temperature, and can have the wrong sign where couplings compete.", "A coupling's neighbours are the number of such pairs that an atom of its first site has, on average.", "With the same couplings, quantum spins S would have mean-field and Curie–Weiss temperatures (S + 1)/S times as large as these classical ones.", "With a U the couplings and magnons may still be too strong. Classical spins order too low, which can hide that in the temperature.", "The values leave out spin–orbit coupling.", "The remaining notes are on the crystal's structure and ground state.", "In our tests on five chlorides and bromides, the gap in r²SCAN with a U was up to 1.5 eV too narrow.", "With spin–orbit coupling a gap in r²SCAN+U+rVV10 is usually too narrow, so it needn't be nearer the real one than the gap without.", "r²SCAN+U+rVV10 can choose the wrong magnetic order, or give one to a crystal that really has none.", "With a U, an order of the d orbitals can distort a crystal far more than it really does."], "caution": "Some of these results are doubtful; see the notes after them.", "values": {"neel_temperature_K": null, "mean_field_temperature_K": null, "curie_weiss_temperature_K": -4.2, "model_keeps_the_order": false, "magnon_bandwidth_meV": null, "mean_spins_with_what_they_induce_μB": {"Fe": 4.0}, "chief_couplings": [{"pair": "Fe–Fe", "distance_Å": 5.67, "neighbours": 2, "spins": "opposed", "J_meV": -0.13}, {"pair": "Fe–Fe", "distance_Å": 6.01, "neighbours": 2, "spins": "opposed", "J_meV": -0.02}, {"pair": "Fe–Fe", "distance_Å": 6.62, "neighbours": 2, "spins": "opposed", "J_meV": -0.12}, {"pair": "Fe–Fe", "distance_Å": 6.64, "neighbours": 2, "spins": "parallel", "J_meV": -0.05}, {"pair": "Fe–Fe", "distance_Å": 6.97, "neighbours": 2, "spins": "parallel", "J_meV": -0.21}, {"pair": "Fe–Fe", "distance_Å": 8.24, "neighbours": 2, "spins": "opposed", "J_meV": -0.01}, {"pair": "Fe–Fe", "distance_Å": 9.16, "neighbours": 2, "spins": "parallel", "J_meV": -0.04}, {"pair": "Fe–Fe", "distance_Å": 9.2, "neighbours": 2, "spins": "parallel", "J_meV": 0.03}]}, "structure": {"cell": {"a": 6.639, "b": 6.972, "c": 9.159, "beta": 110.85}, "sites": [["Tl", "2a", 0.1829, 0, 0.0286], ["Tl", "2a", 0.3033, 0.9979, 0.5846], ["Fe", "2a", 0.2086, 0.4884, 0.7811], ["Cl", "2a", 0.0182, 0.2512, 0.2873], ["Cl", "2a", 0.0344, 0.7369, 0.2882], ["Cl", "2a", 0.3768, 0.4577, 0.0496], ["Cl", "2a", 0.4368, 0.5056, 0.6449]], "relaxed_in": "r²SCAN+U+rVV10 (U = 2.5 eV on Fe)", "starting_structure": "a calculated one from the Alexandria database"}, "ground_state": {"method": "r²SCAN+U+rVV10", "program": "dft", "energy_above_hull_meV_per_atom": 51, "magnetic_order": "antiferromagnetic"}, "notes_on_the_results": {"notes": ["Some of its fitted couplings may be false, so none of these values can be relied on.", "They are fitted to E = −Σ J e·e over pairs of unit vectors, so a positive J favours parallel spins. There are 8 couplings, out to 9.2 Å, which take in those of longer bonds. The fit misses the energies by 0.00 meV per spin, where those energies span 0.87 meV per spin. One of the orders lies 0.31 meV per spin below the calculated order.", "All of one atom's couplings add up to: Fe +0.04 meV. In such a sum each counts as positive where it favours this order. In the model, parallel spins lie 0.56 meV per spin above this order, with the structure held.", "Cooled in UppASD, the model ends in a spiral or canted state, 0.31 meV per spin below this order. That gain is 94.1% of the cooled state's energy. In that state the Fe–Fe pairs at 5.67 Å that are opposed in this order have a mean cosine of 0.00, and the Fe–Fe pairs at 6.97 Å that are parallel in this order have a mean cosine of −1.00.", "In a classical Monte Carlo (UppASD) the cooled state orders at 1.5 K, against 2.5 K in mean field. Since that state isn't the collinear order that was calculated, neither of its temperatures is given as a value. In one direction the order has next to no stiffness, so the Monte Carlo's figure depends much on the shape of the sample that was simulated, and isn't given as a value.", "The fit has strong couplings of opposite signs at about 9.2 Å. They may stand in for a longer bond that it lacks, in which case its ordering temperature and magnons may be far off.", "The remaining notes are on the crystal's structure and ground state.", "The crystal's relaxation began in space group P2_1/m with 14 atoms in the primitive cell, and didn't keep that symmetry."]}, "run_times": {"this_property": ["r²SCAN+U+rVV10 single point, 20 runs (spin-polarised): from 11 s to 51 s (both of those: 28 atoms, 12 k-points) on 16 vCPUs, summing to 9.1 min.", "r²SCAN+U+rVV10 single point (14 atoms, 24 k-points, spin-polarised): 51 s on 4 vCPUs (AMD EPYC).", "UppASD, classical Heisenberg Monte Carlo temperature scan with the model's ground state (2 spins and 16 couplings per cell, supercells of some thousands of spins): 27 s on 16 vCPUs (AMD EPYC).", "Together these used 2.6 vCPU-hours."]}}